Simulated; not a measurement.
{"formula": "Zr4MnN2", "space_group": "Cmcm", "property": "magnetic ground state among collinear orders", "method": {"name": "r²SCAN", "program": "dft", "known_error": "On metals of V to Ni other than oxides and halides in our tests, it told rightly whether a magnet has a net moment or is an antiferromagnet in 82 of 96, made strong magnets' net moments 14% too large on average, and gave moments to 13 of 22 that have no magnetic order. Its competing phases and elements may have used any of our builds. Put on one zero, their energies agreed within 0.13 meV per atom in nine of ten, but about one magnetic run in fifty ended in another state."}, "notes": ["The moments are spins alone, and a site's is that within a sphere whose radius is about 0.4 of its atom's shortest bond.", "A label such as Zr2 counts that element's sites, in the structure's order.", "Plain r²SCAN's moments in the antiferromagnetic metals that we tested were about right where the measured ones are large, but 1 to 2 μB too high where those are about 2 μB or less. Plain r²SCAN also gives moments, small or large, to many metals that have no magnetic order."], "caution": "Some of these results are doubtful; see the notes after them.", "structure": {"cell": {"a": 3.319, "b": 11.178, "c": 11.697}, "sites": [["Zr", "4a", 0, 0, 0], ["Zr", "4c", 0, 0.4253, 0.25], ["Zr", "8f", 0, 0.2652, 0.6091], ["Mn", "4c", 0, 0.1078, 0.25], ["N", "8f", 0, 0.3659, 0.0586]], "relaxed_in": "r²SCAN", "starting_structure": "a calculated one from the Alexandria database"}, "values": {"magnetic_order": "antiferromagnetic", "kind_of_order_is_decided_in_this_method": true, "net_moment_μB_per_formula_unit": 0.0, "site_moments_μB": {"Zr2": [0.17, -0.17], "Zr3": [0.11, -0.11], "Mn": [3.07, -3.07], "N": [0.03, -0.03]}, "list_of_orders": [{"order": "the ground state's order (spins opposed in none of the Mn–Mn pairs at 3.31 Å, none at 5.82 Å and all at 6.34 Å)", "energy_meV_per_magnetic_atom": -113}, {"order": "spins opposed in none of the Mn–Mn pairs at 3.31 Å, all at 5.82 Å and all at 6.34 Å", "energy_meV_per_magnetic_atom": -104}, {"order": "spins opposed in half of the Mn–Mn pairs at 3.31 Å, 3/4 at 5.82 Å and all at 6.34 Å", "energy_meV_per_magnetic_atom": -62}, {"order": "spins opposed in none of the Mn–Mn pairs at 3.31 Å, none at 5.82 Å and half at 6.34 Å", "energy_meV_per_magnetic_atom": -57}, {"order": "spins opposed in all of the Mn–Mn pairs at 3.31 Å, half at 5.82 Å and all at 6.34 Å", "energy_meV_per_magnetic_atom": -22}, {"order": "parallel spins", "energy_meV_per_magnetic_atom": 0}]}, "ground_state": {"method": "r²SCAN", "program": "dft", "energy_above_hull_meV_per_atom": 61}, "notes_on_the_results": {"notes": ["By their coarse meshes of k-points, the list's energies can be several meV off.", "Spins are parallel out to 5.83 Å, and opposed in all of the Mn–Mn pairs at 6.33 Å and in none at 6.64 Å. The spins form alternating (001) layers, 5.8 Å apart.", "This is the lowest state found from 11 collinear starts. The list's distances and energies, per Mn, are from rougher runs with fewer k-points, on the structure relaxed from parallel spins. With the two compared states relaxed and with the full k-points, this state lies 119 meV per Mn below parallel spins. The list leaves out further states, from −55 up."]}}